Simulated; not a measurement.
{"formula": "Co2Rh5Ir2", "space_group": "C2/m", "property": "Bader charges", "method": {"name": "r²SCAN, with Bader's analysis of the density", "program": "our DFT code", "known_error": "In our tests on over 100 crystals, our DFT code's and VASP's mean charges of an element differed by 0.01 e in the median, and by about 0.3 e at most, in perchlorates, where our DFT code's match a calculation with all the electrons."}, "notes": ["Sites are numbered by element in the order of the structure's list, and are given only where an element's atoms differ by 0.05 e or more.", "A Bader charge is not an oxidation state: in a salt it's usually smaller, and in an alloy it also counts how the atoms share the space.", "Our own script averages the atoms' charges, and gives any maximum of the density on a bond between two like atoms of a non-metal or metalloid to those atoms.", "Electrons between the atoms, as in an electride, count as an atom's unless the density has a maximum there.", "The values leave out spin–orbit coupling.", "The remaining notes are on the crystal's structure and ground state.", "r²SCAN puts the magnetic metals Cr, Fe and Co too low in energy beside many of their compounds, so one that has been made can seem unstable, most of all where that element is among its competing phases.", "r²SCAN can give a metal moments that are too large, or that the real one lacks, and can choose the wrong order."], "structure": {"cell": {"a": 11.286, "b": 3.765, "c": 5.947, "beta": 108.52}, "sites": [["Co", "4i", 0.4496, 0, 0.6641], ["Rh", "2a", 0, 0, 0], ["Rh", "4i", 0.2234, 0, 0.3325], ["Rh", "4i", 0.3366, 0, 0.0006], ["Ir", "4i", 0.1092, 0, 0.6601]], "relaxed_in": "r²SCAN", "starting_structure": "a calculated one from the Alexandria database"}, "values": {"mean_charges_e": {"Co": 0.48, "Rh": -0.07, "Ir": -0.31}, "charges_of_unlike_sites_e": {"Rh1": -0.11, "Rh2": -0.06, "Rh3": -0.05}, "mean_basin_volumes_Å3": {"Co": 9.9, "Rh": 13.8, "Ir": 15.6}}, "ground_state": {"method": "r²SCAN", "program": "our DFT code", "energy_above_hull_meV_per_atom": 52, "magnetic_order": "antiferromagnetic"}, "run_times": {"this_property": ["Our DFT code, r²SCAN single point with Bader charges (18 atoms, 480 k-points, spin-polarised): 1.9 min on 16 vCPUs (AMD EPYC)."]}}